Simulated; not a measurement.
{"formula": "Sr2YSbO6", "space_group": "R-3", "property": "elastic stiffness", "method": {"name": "r²SCAN, from the stresses under small strains with the atoms relaxed, at 0 K", "program": "dft", "known_error": "In our tests of r²SCAN on semiconductors and insulators without moments, the bulk modulus was typically 6% from the measured one (167 crystals), and the shear modulus 4%, mostly too high (57)."}, "notes": ["The values leave out spin–orbit coupling.", "The remaining notes are on the crystal's structure and ground state.", "The gap in r²SCAN is typically 20 to 30% too narrow, by our tests."], "caution": "Some of these results are doubtful; see the notes after them.", "values": {"bulk_modulus_GPa": null, "shear_modulus_GPa": null, "young_modulus_GPa": null, "poisson_ratio": null, "elastically_stable": null, "elastic_constants_GPa": null, "density_g_per_cm3": 5.67}, "structure": {"cell": {"a": 5.874, "c": 14.157}, "sites": [["Sr", "6c", 0, 0, 0.254], ["Y", "3a", 0, 0, 0], ["Sb", "3b", 0, 0, 0.5], ["O", "18f", 0.0233, 0.4427, 0.2471]], "relaxed_in": "r²SCAN", "starting_structure": "a calculated one from the Alexandria database"}, "ground_state": {"method": "r²SCAN", "program": "dft", "energy_above_hull_meV_per_atom": 7, "magnetic_order": "none"}, "notes_on_the_results": {"notes": ["A strain of about 1% moves atoms by up to 0.27 Å, too far for the stresses to be taken as linear in it, so there are no reliable elastic constants. The crystal is very soft along that motion, or unstable. Atoms of the site O move furthest, one of them roughly along [011], under the strain ε₁ = −1% (x along a and y in the plane of a and b).", "A linear fit to the stresses all the same gives, in GPa, C₁₁ = 169, C₁₂ = 123, C₁₃ = 118, C₃₃ = 196, C₄₄ = 38.1, C₁₄ = −13.9, C₁₅ = 37.4 (atoms relaxed under strains of about 1%, x along a and y in the plane of a and b). By those the crystal would be mechanically unstable, but such a fit can't show that it is. These numbers may be far off, and don't count as results.", "The remaining notes are on the crystal's structure and ground state.", "The crystal lies 7 meV per atom above another structure of this formula, one from the Materials Project in space group P2_1/c."]}, "run_times": {"this_property": ["r²SCAN relaxation in a fixed cell for the elastic constants, 4 runs (10 atoms, 5×5×5 k-mesh): from 12 s to 34 s (both of those: 6 steps) on 16 vCPUs, summing to 82 s."]}}